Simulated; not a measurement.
{"formula": "ZrTaMn4", "space_group": "R3m", "property": "magnetic ground state among collinear orders", "method": {"name": "r²SCAN", "program": "dft", "known_error": "On metals of V to Ni other than oxides and halides in our tests, it told rightly whether a magnet has a net moment or is an antiferromagnet in 82 of 96, made strong magnets' net moments 14% too large on average, and gave moments to 13 of 22 that have no magnetic order. Its competing phases and elements may have used any of our builds. Put on one zero, their energies agreed within 0.13 meV per atom in nine of ten, but about one magnetic run in fifty ended in another state."}, "notes": ["The moments are spins alone, and a site's is that within a sphere whose radius is about 0.4 of its atom's shortest bond.", "A label such as Mn1 counts that element's sites, in the structure's order.", "The values with spin–orbit coupling rest on a further run, with no atom moved and the spins started along c. All the others leave it out.", "The polarisation is averaged over about 0.1 eV.", "Moments that are too large can reverse the polarisation's sign, as they do in iron.", "In our tests r²SCAN made most magnetic metals' net moments too large, a few by over half. A weak moment can be several times too large, and even a large one may not be real.", "r²SCAN's large moments on Mn made several metals' volumes over 5% too large in our tests."], "caution": "Some of these results are doubtful; see the notes after them.", "structure": {"cell": {"a": 5.161, "c": 12.023}, "sites": [["Zr", "3a", 0, 0, 0], ["Ta", "3a", 0, 0, 0.2536], ["Mn", "3a", 0, 0, 0.6268], ["Mn", "9b", 0.1662, 0.8338, 0.4605]], "relaxed_in": "r²SCAN", "starting_structure": "a calculated one from the Alexandria database"}, "values": {"magnetic_order": "ferrimagnetic", "kind_of_order_is_decided_in_this_method": true, "net_moment_μB_per_formula_unit": 4.62, "magnetisation_T": 0.58, "site_moments_μB": {"Zr": -0.42, "Ta": -0.68, "Mn1": -2.88, "Mn2": 3.03}, "spin_polarisation_at_fermi_level_percent": 21, "with_spin_orbit": {"sizes_of_spin_moments_μB": {"Zr": 0.41, "Ta": 0.66, "Mn": {"from": 2.87, "to": 3.02}}, "net_spin_moment_μB_per_formula_unit": 4.64}, "without_it_on_the_same_k_points": {"sizes_of_spin_moments_μB": {"Zr": 0.41, "Ta": 0.67, "Mn": {"from": 2.88, "to": 3.02}}, "net_spin_moment_μB_per_formula_unit": 4.63}, "list_of_orders": [{"order": "the ground state's order (spins opposed in half of the Mn–Mn pairs at 2.54 Å, 3/4 of the Mn–Ta pairs at 2.98 Å and half of the Mn–Mn pairs at 4.40 Å)", "energy_meV_per_magnetic_atom": -96}, {"order": "spins opposed in 1/3 of the Mn–Mn pairs at 2.54 Å and 2/3 at 4.40 Å (no moment on Ta)", "energy_meV_per_magnetic_atom": -84}, {"order": "spins opposed in 2/3 of the Mn–Mn pairs at 2.54 Å and 2/3 at 4.40 Å (no moment on Ta)", "energy_meV_per_magnetic_atom": -77}, {"order": "Mn opposed to Ta (spins opposed in none of the Mn–Mn pairs at 2.54 Å, all of the Mn–Ta pairs at 2.98 Å and none of the Mn–Mn pairs at 4.40 Å) (1.2 μB on Ta)", "energy_meV_per_magnetic_atom": 0}]}, "ground_state": {"method": "r²SCAN", "program": "dft", "energy_above_hull_meV_per_atom": 68}, "notes_on_the_results": {"notes": ["By their coarse meshes of k-points, the list's energies can be several meV off.", "The crystal's relaxation began in space group F-43m with 6 atoms in the primitive cell, and didn't keep that symmetry.", "Spins are opposed in all of the Mn1–Mn2 pairs at 2.50 Å and in none of the Mn2–Mn2 pairs at 2.58 Å.", "This is the lowest state found from 25 collinear starts. The list's distances and energies, per Mn, are from rougher runs with fewer k-points, on one structure from earlier in the search, far from the final one. With the two compared states relaxed and with the full k-points, this state lies 84 meV per Mn below the state that parallel spins led to. Some spins of a parallel start turned over by themselves, so there is no relaxed parallel state to compare with. The list leaves out further states, from −76 up."]}}